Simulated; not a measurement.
{"formula": "Ca4Zn3Si", "space_group": "Pmm2", "property": "Bader charges", "method": {"name": "r²SCAN, with Bader's analysis of the density", "program": "our DFT code", "known_error": "In our tests on over 100 crystals, our DFT code's and VASP's mean charges of an element differed by 0.01 e in the median, and by about 0.3 e at most, in perchlorates, where our DFT code's match a calculation with all the electrons."}, "notes": ["Sites are numbered by element in the order of the structure's list, and are given only where an element's atoms differ by 0.05 e or more.", "A Bader charge is not an oxidation state: in a salt it's usually smaller, and in an alloy it also counts how the atoms share the space.", "Our own script averages the atoms' charges, and gives any maximum of the density on a bond between two like atoms of a non-metal or metalloid to those atoms.", "Electrons between the atoms, as in an electride, count as an atom's unless the density has a maximum there."], "structure": {"cell": {"a": 4.231, "b": 4.373, "c": 11.143}, "sites": [["Ca", "1a", 0, 0, 0], ["Ca", "1b", 0, 0.5, 0.4923], ["Ca", "1c", 0.5, 0, 0.2723], ["Ca", "1d", 0.5, 0.5, 0.7908], ["Zn", "1a", 0, 0, 0.7023], ["Zn", "1b", 0, 0.5, 0.1943], ["Zn", "1c", 0.5, 0, 0.5801], ["Si", "1d", 0.5, 0.5, 0.0714]], "relaxed_in": "r²SCAN", "starting_structure": "a calculated one from the Alexandria database"}, "values": {"mean_charges_e": {"Ca": 1.33, "Zn": -1.21, "Si": -1.71}, "charges_of_unlike_sites_e": {"Zn1": -1.26, "Zn2": -1.12, "Zn3": -1.25}, "mean_basin_volumes_Å3": {"Ca": 16.5, "Zn": 34.4, "Si": 36.9}}, "ground_state": {"method": "r²SCAN", "program": "our DFT code", "energy_above_hull_meV_per_atom": 46, "magnetic_order": "none"}, "run_times": {"this_property": ["Our DFT code, r²SCAN single point with Bader charges (8 atoms, 432 k-points): 41 s on 4 vCPUs (AMD EPYC)."]}}